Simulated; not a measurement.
{"formula": "Ba2BN2F", "space_group": "Pnma", "property": "point defect", "of": {"defect": "N vacancy", "site": ["N", "4c", 0.3111, 0.25, 0.7397]}, "method": {"name": "DD-RSH-CAM supercell at one k-point, with the atoms held where r²SCAN left them after a search in PBEsol, and corrected for its size", "program": "VASP 6.6.1, with our DFT code for the band gap and the permittivities, and pydefect 0.10.1 for the correction", "known_error": "Seven anion vacancies' levels were 0.2 eV from measured ones on average."}, "notes": ["VASP then ran DD-RSH-CAM on four of the defect's structures and on the perfect cell, with the atoms held. Those are the states that were stable in r²SCAN or might become so, and the hybrid hasn't tested any other charge. The valence-band top is the perfect cell's highest level, moved by r²SCAN's step from its k-point to the true top, and the gap of 4.8 eV is DD-RSH-CAM's by our DFT code. DD-RSH-CAM's share of exact exchange falls from 100% at short range to 28% at long range, which is the inverse of the crystal's electronic permittivity, and is half way between at 0.4 Å.", "Each charge's spin was chosen at a k-point that splits degenerate levels, and in PBEsol unless another came close there, so a higher one may be the true one.", "In our tests on seven alkali halides, DD-RSH-CAM's gap was within 0.45 eV of the measured one in five, and 0.8 and 1.3 eV too wide in the two fluorides. So this gap may be too wide, and levels may lie nearer one edge or both than is given.", "The remaining notes are on the crystal's structure and ground state.", "The gap in r²SCAN is typically 20 to 30% too narrow, by our tests."], "caution": "Some of these results are doubtful; see the notes after them.", "values": {"host_band_gap_eV": 4.84, "stable_charges": null, "transition_levels": [{"charges": "+1/-1", "above_valence_band_eV": null, "below_conduction_band_eV": null}, {"charges": "-1/-2", "above_valence_band_eV": null, "below_conduction_band_eV": null}]}, "structure": {"cell": {"a": 10.607, "b": 4.192, "c": 10.536}, "sites": [["Ba", "4c", 0.0287, 0.25, 0.1654], ["Ba", "4c", 0.1777, 0.25, 0.5144], ["B", "4c", 0.2226, 0.25, 0.8299], ["N", "4c", 0.1422, 0.25, 0.9293], ["N", "4c", 0.3111, 0.25, 0.7397], ["F", "4c", 0.4495, 0.25, 0.0949]], "relaxed_in": "r²SCAN", "starting_structure": "a guess, made by putting other elements into another crystal's structure, and relaxing or resizing it with learned potentials"}, "ground_state": {"method": "r²SCAN", "program": "our DFT code", "energy_above_hull_meV_per_atom": 0, "magnetic_order": "none"}, "notes_on_the_results": {"notes": ["Charges from +3 to −3 were calculated, in a supercell of 72 atoms whose images lie 10.5 Å apart. There, at one mean-value k-point, away from Γ, VASP relaxed 13 defect structures with PBEsol, and then, with r²SCAN, the best at each charge that the defect held. A relaxation stops, often at its first step in the second functional, once it is predicted to gain under 4 meV more in the first or 8 meV in the second, and that gain is counted. One that runs out of steps may have up to 50 meV left. The size correction (after Kumagai and Oba) uses a static permittivity of 12.8 to 13.0 by axis. Of two sites it is on the one that is lowest at a charge of +3, by 0.25 eV in PBEsol. Its other charges were started only there, and on another site its levels may differ.", "As the Fermi level rises through the gap, the defect's charge seems to go from +1 to −1, then −2. (+1/−1) isn't settled: at a charge of 0, the search for a trapped electron found only one that has at most a quarter of its orbital on any one atom, and whose depth this method can't give. Such a carrier can still be a small polaron that one atom shares with its neighbours. By r²SCAN or r²SCAN+rVV10, with the self-interaction taken out, most that we examined had over two thirds of their orbital on seven atoms. Whatever that state's energy, the charges +1 and −1 cross 3.94 eV above the valence-band top and 0.90 eV below the conduction-band bottom, so the donor level is at least that deep. The charge of −1 may not be stable at all, since the state at a charge of 0 may lie lower. (−1/−2) isn't settled, and came out 4.59 eV above the valence-band top and 0.25 eV below the conduction-band bottom.", "Counting from the valence-band top, the study from r²SCAN's energies, in HSE06's gap of 3.7 eV, has (+1/−1) unsettled at 3.11 eV. Not all of that study's levels are settled.", "At a charge of +1, its nearest B (at first 1.34 Å away) moves about 0.25 Å inwards. At a charge of −1, with two unpaired electrons and 76% of the atoms' spin on one B, one N and six Ba, its nearest B (at first 1.34 Å away) moves about 0.1 Å outwards. At a charge of −2, with one unpaired electron and 63% of the atoms' spin on one B and five Ba, its nearest B (at first 1.34 Å away) moves about 0.3 Å outwards.", "At a charge of +1, DD-RSH-CAM leaves a force of 0.8 eV/Å, net of any in the perfect cell, on an atom, so that state might gain up to some tenths of an eV by relaxing.", "That near the conduction-band bottom, and at so high a charge, (−1/−2) may not lie in the gap at all, given the error of the correction for the cell's size."]}, "run_times": {"this_property": ["Our DFT code, r²SCAN DFPT permittivity and Born charges with their ground state (24 atoms, 32 k-points, further k-points of its own for the field's response): 25 s on 16 vCPUs (AMD EPYC).", "Our DFT code, RPA@r²SCAN dielectric matrix at one q-point with its ground state (24 atoms, 2 k-points, 1,954 empty bands, 150 eV screening cutoff): 1.8 min on 16 vCPUs (Intel Xeon).", "Our DFT code, DD-RSH-CAM single point (24 atoms, 32 k-points): 2.0 min on 32 vCPUs (Intel Xeon).", "Our DFT code, DD-RSH-CAM's screened stand-in single point with band energies (24 atoms, 32 k-points, bands at 1 k-point): 3.0 min on 32 vCPUs (Intel Xeon).", "Our DFT code, r²SCAN single point (24 atoms, 24 k-points): 17 s on 4 vCPUs (AMD EPYC).", "Our DFT code, HSE06 single point with band energies (24 atoms, 32 k-points, bands at 1 k-point): 1.7 min on 32 vCPUs (AMD EPYC).", "Our DFT code, r²SCAN single point with band energies (24 atoms, 63 k-points, bands at 4 k-points): 26 s on 4 vCPUs (AMD EPYC).", "Our DFT code, r²SCAN DFPT Γ-point phonons, permittivity and Born charges with their ground state (24 atoms, 32 k-points, further k-points of its own for the field's response): 66 s on 16 vCPUs (AMD EPYC).", "pydefect, finite-size charge corrections, 22 runs: 2 to 5 s each on 4 vCPUs, summing to 54 s.", "Its runs, timed or not, include those on the perfect crystal, and the semilocal search for the defect's structures."]}}